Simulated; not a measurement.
{"formula": "HfIr3Al2", "space_group": "P4/mmm", "property": "Bader charges", "method": {"name": "r²SCAN, with Bader's analysis of the density", "program": "our DFT code", "known_error": "In our tests on over 100 crystals, our DFT code's and VASP's mean charges of an element differed by 0.01 e in the median, and by about 0.3 e at most, in perchlorates, where our DFT code's match a calculation with all the electrons."}, "notes": ["Sites are numbered by element in the order of the structure's list, and are given only where an element's atoms differ by 0.05 e or more.", "A Bader charge is not an oxidation state: in a salt it's usually smaller, and in an alloy it also counts how the atoms share the space.", "Our own script averages the atoms' charges, and gives any maximum of the density on a bond between two like atoms of a non-metal or metalloid to those atoms.", "Electrons between the atoms, as in an electride, count as an atom's unless the density has a maximum there.", "The values leave out spin–orbit coupling."], "structure": {"cell": {"a": 2.972, "c": 9.962}, "sites": [["Hf", "1a", 0, 0, 0], ["Ir", "1d", 0.5, 0.5, 0.5], ["Ir", "2h", 0.5, 0.5, 0.1929], ["Al", "2g", 0, 0, 0.3447]], "relaxed_in": "r²SCAN", "starting_structure": "a calculated one from the Alexandria database"}, "values": {"mean_charges_e": {"Hf": 1.73, "Ir": -2.08, "Al": 2.25}, "charges_of_unlike_sites_e": {"Ir1": -2.25, "Ir2": -1.99}, "mean_basin_volumes_Å3": {"Hf": 12.1, "Ir": 22.4, "Al": 4.3}}, "ground_state": {"method": "r²SCAN", "program": "our DFT code", "energy_above_hull_meV_per_atom": 12, "magnetic_order": "none"}, "run_times": {"this_property": ["Our DFT code, r²SCAN single point with Bader charges (6 atoms, 972 k-points): 17 s on 4 vCPUs (AMD EPYC)."]}}